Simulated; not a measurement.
{"material": "amorphous Ni₃₆Fe₃₃Si₁₇B₁₄", "nominal_atomic_percent": {"B": 14.0, "Fe": 33.0, "Ni": 36.0, "Si": 17.0}, "how_its_cells_were_made": "The learned potential PET-OMat-S 1.0 cooled 4 melts of about 100 atoms (starting temperature 2500 to 2600 K) at 69 to 72 K/ps, with its pressure corrected to DFT's, to 45% of their starting temperature, and then to 300 K in a few ps. VASP, in r²SCAN at one k-point, with collinear spin from a ferromagnetic start, then relaxed each glass's atoms and volume at 0 K. So fast a quench leaves more disorder than a real glass has, and the composition may really crystallise or unmix.", "cell": "Number 3 of 4. One cell's values scatter about the glass's.", "atoms_in_the_cell": {"B": 14, "Fe": 33, "Ni": 36, "Si": 17}, "structure": {"method": "A learned potential's quench, relaxed in r²SCAN by VASP.", "cubic_cell_side_angstrom": 10.168, "positions_angstrom": {"B": [[0.19, 7.38, 3.96], [2.47, 2.41, 1.74], [8.78, 3.76, 5.33], [7.97, 0.26, 7.98], [9.87, 1.32, 2.52], [9.7, 6.64, 0.91], [1.55, 1.17, 9.22], [1.44, 6.28, 1.19], [2.98, 5.89, 6.85], [9.86, 3.99, 3.97], [7.76, 7.58, 8.44], [9.95, 8.28, 0.1], [2.12, 5.3, 10.06], [4.01, 7.6, 9.55]], "Fe": [[6.06, 5.09, 2.21], [6.85, 9.1, 2.85], [0.66, 2.06, 0.76], [2.12, 8.58, 3.93], [2.49, 3.29, 9.8], [8.38, 7.0, 2.62], [2.11, 4.41, 1.89], [0.72, 2.84, 8.11], [8.61, 2.62, 7.13], [6.44, 6.42, 4.19], [0.06, 5.45, 2.58], [3.57, 2.4, 3.57], [7.81, 1.26, 2.65], [9.38, 0.52, 6.48], [3.1, 0.87, 0.62], [7.15, 2.49, 5.03], [5.47, 8.76, 5.17], [0.56, 4.08, 5.98], [9.45, 1.93, 4.56], [1.61, 0.36, 2.45], [7.96, 5.42, 0.7], [5.58, 0.91, 4.17], [4.97, 5.12, 6.95], [2.86, 4.31, 5.02], [0.55, 8.03, 2.0], [3.81, 6.17, 1.01], [9.56, 9.6, 3.54], [9.16, 3.28, 2.01], [7.93, 8.05, 0.29], [1.3, 5.38, 8.01], [4.09, 6.56, 5.18], [5.42, 4.13, 4.83], [2.79, 8.44, 1.36]], "Ni": [[7.61, 8.86, 6.68], [6.43, 0.76, 6.69], [6.32, 9.34, 8.68], [9.3, 5.82, 4.77], [4.3, 3.31, 1.31], [5.4, 1.06, 1.62], [1.28, 10.15, 7.55], [6.0, 6.85, 9.23], [3.67, 5.66, 8.85], [7.41, 4.87, 6.23], [9.53, 6.64, 9.14], [5.1, 8.91, 0.67], [6.82, 3.05, 0.78], [4.37, 2.19, 6.01], [1.16, 9.63, 10.09], [4.82, 3.12, 8.86], [2.94, 3.81, 7.32], [9.31, 10.01, 1.15], [7.15, 4.3, 8.69], [4.53, 7.5, 2.95], [1.9, 2.13, 5.88], [3.35, 9.33, 8.93], [7.03, 1.68, 8.95], [1.48, 6.44, 5.55], [1.89, 7.28, 9.64], [8.93, 6.83, 6.89], [4.46, 7.62, 7.49], [1.15, 2.7, 3.35], [0.23, 4.66, 0.14], [9.34, 8.91, 8.42], [7.82, 4.32, 3.61], [9.53, 1.04, 9.03], [3.12, 1.53, 8.09], [3.34, 0.34, 4.83], [2.69, 8.57, 6.25], [0.15, 8.5, 5.7]], "Si": [[4.3, 10.05, 6.93], [2.21, 6.42, 3.25], [6.47, 6.9, 6.72], [4.06, 4.93, 3.11], [4.14, 9.77, 2.82], [1.03, 7.74, 7.61], [7.17, 0.15, 0.54], [8.79, 3.05, 9.78], [9.22, 4.77, 7.88], [7.66, 0.15, 4.84], [5.51, 4.81, 10.13], [4.95, 0.89, 9.43], [1.11, 0.26, 5.03], [6.19, 3.04, 7.07], [8.28, 7.9, 4.79], [6.21, 7.14, 1.46], [6.03, 2.86, 2.91]]}}, "density": {"method": "The volume that VASP's r²SCAN gave after the learned potential's quench.", "known_error": "Against 31 measured amorphous metals it was 3% high on average, and its root-mean-square error in a change was 9%.", "g_per_cm3": 7.24}}